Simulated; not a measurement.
{"material": "amorphous Si₀.₆Ga₀.₄O₁.₈ on 4H-SiC", "family": "amorphous insulators on GaN and silicon carbide", "design": {"channel": "4H-SiC", "host": "Si", "guest": "Ga", "share": 0.4, "nitrogen": 0}, "what": "one cell of amorphous Si₀.₆Ga₀.₄O₁.₈", "formula": "Ga16O72Si24", "method": "Quenched from the melt with the learned potential PET-MAD, which also gave the vibrations, and relaxed with its cell in r²SCAN (our DFT code). The gap with vibrations is from one snapshot, so its difference from the gap at rest is noisy. A gap is at Γ. It passes over one filled level for every 20 anions, and up to as many empty ones that are spread over fewer than ten atoms. The optical permittivity is from r²SCAN in VASP.", "check_against_measurements": {"summary": "Barriers for holes were compared with 18 photoemission values from three groups, mostly of simple oxides on GaN. A change of insulator within one group's values was 0.63 eV off, against 1.03 eV for predicting no change, but among the metal oxides alone it was hardly better than predicting no change. Barriers for electrons failed the same check (1.6 eV off, no better than no change), and oxynitrides, the interface's own dipole and the other properties are unchecked.", "properties": {"barrier for holes": {"bar": "missed, with an error in a change of 0.63 eV, where 0.5 was allowed and predicting no change gives 1.03", "least_change_taken_as_resolved": "0.65 eV"}}, "failed": {"barrier for electrons": "an error in a change of 1.63 eV, against a bar of 0.50 and 1.60 for predicting no change"}}, "known_limit": "Against 12 measured cases on GaN and SiC, ten of this method's conduction edges were within about 0.8 eV, as often high as low. MgO's was about 3 eV too low, and that of an oxide of Al and Ti 1.5 eV too high. So a change in the barrier for electrons between insulators was no better than predicting none.", "caveats": ["By our own rule, a cell is partly crystallised if its cations' strongest Bragg peak is over half a perfect crystal's. Glassy ones have 0.15 to 0.4 of it, and some lie between.", "The hybrid's gaps of these glasses can miss those of real films by about 2 eV either way. Silica's is 9.9 eV against a measured 8.9 (Afanas'ev and Stesmans, 2000), and MgO's barriers on GaN are 2.3 eV for holes and 0.1 for electrons, against a measured 1.2 and 2.8 (Supardan and colleagues, 2019)."], "quench_ps": 13.8, "partly_crystallised": false, "density_g_cm3": 2.937, "optical_permittivity_zz": 2.403, "gap_ev": {"r2scan": 3.901, "hse06": 5.098, "dielectric_dependent_pbe0": 7.608, "dielectric_dependent_pbe0_with_vibrations": 7.367}, "cations": {"Ga": {"anions_around": 4.0, "median_bond_angstrom": 1.847}, "Si": {"anions_around": 4.0, "median_bond_angstrom": 1.624}}, "largest_force_left_ev_angstrom": 0.046, "structure_from_learned_potential": {"lattice_angstrom": [[11.86, 0.0, 0.0], [0.0, 11.86, 0.0], [0.0, 0.0, 11.86]], "sites_fractional": [["Si", 0.1003, 0.3435, 0.516], ["Ga", 0.5931, 0.8176, 0.6079], ["O", 0.1599, 0.5437, 0.0844], ["Si", 0.059, 0.7728, 0.3239], ["O", 0.3514, 0.5491, 0.6496], ["O", 0.1685, 0.7993, 0.3993], ["Si", 0.856, 0.3398, 0.4815], ["Si", 0.6368, 0.0611, 0.8763], ["Si", 0.0258, 0.9666, 0.6569], ["O", 0.2953, 0.7284, 0.7665], ["Si", 0.4197, 0.6152, 0.5482], ["O", 0.9367, 0.6484, 0.5736], ["O", 0.601, 0.8767, 0.0519], ["O", 0.1709, 0.9631, 0.9995], ["O", 0.6739, 0.9283, 0.864], ["O", 0.1117, 0.2482, 0.4098], ["O", 0.9808, 0.1198, 0.9776], ["O", 0.4262, 0.0891, 0.255], ["O", 0.5093, 0.7412, 0.1838], ["Si", 0.5315, 0.4255, 0.4382], ["O", 0.5339, 0.0988, 0.7981], ["O", 0.4717, 0.8944, 0.6838], ["O", 0.9631, 0.8598, 0.9671], ["Si", 0.3276, 0.0149, 0.3172], ["O", 0.9294, 0.6639, 0.0567], ["Si", 0.2628, 0.5988, 0.7423], ["O", 0.3374, 0.6654, 0.0372], ["O", 0.2567, 0.5413, 0.8707], ["O", 0.8558, 0.2452, 0.385], ["O", 0.98, 0.4485, 0.2092], ["O", 0.139, 0.5918, 0.6878], ["Si", 0.6173, 0.8286, 0.1775], ["Si", 0.6791, 0.4013, 0.6426], ["Ga", 0.4841, 0.1153, 0.1032], ["O", 0.1126, 0.0779, 0.6141], ["O", 0.1834, 0.2858, 0.6082], ["Si", 0.7877, 0.6763, 0.092], ["Si", 0.9177, 0.9604, 0.4298], ["O", 0.0211, 0.6387, 0.3197], ["Ga", 0.4232, 0.7964, 0.797], ["Ga", 0.6991, 0.2282, 0.0881], ["Si", 0.6402, 0.8157, 0.9349], ["O", 0.6592, 0.3324, 0.757], ["O", 0.5254, 0.6791, 0.603], ["O", 0.1132, 0.4691, 0.47], ["O", 0.8009, 0.3388, 0.1745], ["Ga", 0.76, 0.4604, 0.2696], ["O", 0.7509, 0.5136, 0.6656], ["O", 0.3706, 0.8898, 0.3518], ["Si", 0.3125, 0.9631, 0.9946], ["Ga", 0.154, 0.1016, 0.4622], ["O", 0.7307, 0.784, 0.6704], ["O", 0.3028, 0.1228, 0.7111], ["O", 0.6053, 0.101, 0.0067], ["Ga", 0.9844, 0.1959, 0.33], ["Ga", 0.1218, 0.9362, 0.1507], ["O", 0.7511, 0.3192, 0.5594], ["Ga", 0.0379, 0.5826, 0.1634], ["Si", 0.2212, 0.6117, 0.9836], ["O", 0.1202, 0.2124, 0.8115], ["Ga", 0.4143, 0.0276, 0.7472], ["O", 0.1249, 0.7067, 0.9493], ["O", 0.9562, 0.8401, 0.3803], ["O", 0.3412, 0.7104, 0.486], ["O", 0.8771, 0.299, 0.7977], ["O", 0.6234, 0.8903, 0.4798], ["O", 0.9858, 0.003, 0.1656], ["O", 0.9702, 0.3331, 0.5574], ["O", 0.3075, 0.7092, 0.2531], ["O", 0.7201, 0.3145, 0.9661], ["Si", 0.3785, 0.7447, 0.1407], ["Ga", 0.7942, 0.6536, 0.6508], ["O", 0.2137, 0.0134, 0.2434], ["O", 0.6159, 0.931, 0.265], ["O", 0.7983, 0.992, 0.3806], ["O", 0.0856, 0.8468, 0.6584], ["O", 0.4657, 0.3135, 0.398], ["Si", 0.99, 0.7306, 0.9392], ["O", 0.3573, 0.0861, 0.0264], ["Ga", 0.0319, 0.9836, 0.9162], ["Ga", 0.0389, 0.7028, 0.6872], ["O", 0.5652, 0.4198, 0.5722], ["Ga", 0.5277, 0.1974, 0.3273], ["O", 0.8605, 0.4644, 0.4121], ["Ga", 0.9858, 0.5551, 0.455], ["O", 0.7365, 0.7203, 0.9715], ["O", 0.0854, 0.7928, 0.1922], ["O", 0.7996, 0.1153, 0.1198], ["O", 0.9469, 0.6913, 0.8154], ["Si", 0.7502, 0.2734, 0.8406], ["O", 0.4461, 0.5324, 0.4421], ["O", 0.6364, 0.4465, 0.3529], ["Si", 0.9324, 0.3508, 0.13], ["O", 0.2969, 0.0763, 0.436], ["O", 0.9877, 0.2223, 0.1763], ["O", 0.3566, 0.9302, 0.8694], ["O", 0.54, 0.746, 0.8774], ["Si", 0.6597, 0.9792, 0.3878], ["O", 0.9749, 0.3528, 0.004], ["O", 0.7415, 0.7685, 0.1838], ["Ga", 0.9925, 0.2567, 0.8833], ["O", 0.0174, 0.0537, 0.3901], ["O", 0.991, 0.014, 0.7763], ["Si", 0.3023, 0.7733, 0.3749], ["O", 0.7439, 0.1352, 0.839], ["O", 0.613, 0.1039, 0.4072], ["O", 0.5682, 0.228, 0.176], ["Si", 0.9303, 0.1076, 0.1057], ["O", 0.9249, 0.968, 0.5651], ["O", 0.7667, 0.5591, 0.1527], ["Si", 0.1832, 0.18, 0.6981], ["O", 0.3471, 0.8726, 0.0935]]}, "structure_after_r2scan": {"lattice_angstrom": [[11.805, 0.088, 0.105], [0.088, 12.024, 0.077], [0.105, 0.077, 11.717]], "sites_fractional": [["Si", 0.0991, 0.3347, 0.5103], ["Ga", 0.5936, 0.8162, 0.6031], ["O", 0.1686, 0.5456, 0.0927], ["Si", 0.0579, 0.7719, 0.3278], ["O", 0.3609, 0.5532, 0.6541], ["O", 0.1652, 0.7957, 0.4065], ["Si", 0.8537, 0.3391, 0.4798], ["Si", 0.6398, 0.0609, 0.8731], ["Si", 0.0217, 0.9625, 0.6561], ["O", 0.2983, 0.7309, 0.7685], ["Si", 0.4254, 0.6159, 0.5465], ["O", 0.9381, 0.6406, 0.5757], ["O", 0.5988, 0.8765, 0.0491], ["O", 0.1718, 0.9693, 0.0032], ["O", 0.6832, 0.9306, 0.8626], ["O", 0.1087, 0.2417, 0.4033], ["O", 0.9733, 0.1206, 0.9753], ["O", 0.4244, 0.0883, 0.2555], ["O", 0.5116, 0.7462, 0.1901], ["Si", 0.526, 0.4243, 0.4348], ["O", 0.5345, 0.0922, 0.7947], ["O", 0.4725, 0.89, 0.6814], ["O", 0.969, 0.8624, 0.9769], ["Si", 0.3268, 0.0152, 0.321], ["O", 0.9352, 0.6678, 0.0646], ["Si", 0.2679, 0.603, 0.7453], ["O", 0.3463, 0.6683, 0.0408], ["O", 0.2636, 0.5465, 0.8757], ["O", 0.8518, 0.2495, 0.3799], ["O", 0.9802, 0.4469, 0.2068], ["O", 0.1455, 0.5952, 0.6886], ["Si", 0.6176, 0.8332, 0.1779], ["Si", 0.6723, 0.4005, 0.6398], ["Ga", 0.4851, 0.1143, 0.1021], ["O", 0.1092, 0.0715, 0.6116], ["O", 0.1821, 0.2755, 0.6023], ["Si", 0.7918, 0.6816, 0.0957], ["Si", 0.9132, 0.9586, 0.4309], ["O", 0.0228, 0.6384, 0.3217], ["Ga", 0.4251, 0.7964, 0.8013], ["Ga", 0.697, 0.2308, 0.0896], ["Si", 0.6466, 0.8185, 0.9324], ["O", 0.6531, 0.335, 0.758], ["O", 0.5371, 0.6756, 0.5903], ["O", 0.1133, 0.4603, 0.4667], ["O", 0.7996, 0.3439, 0.1694], ["Ga", 0.7612, 0.4607, 0.269], ["O", 0.7435, 0.5116, 0.6577], ["O", 0.3666, 0.8897, 0.354], ["Si", 0.3135, 0.9637, 0.9979], ["Ga", 0.1505, 0.0957, 0.4561], ["O", 0.7341, 0.7808, 0.6603], ["O", 0.3003, 0.1124, 0.7087], ["O", 0.6076, 0.1004, 0.0046], ["Ga", 0.9796, 0.1915, 0.328], ["Ga", 0.1211, 0.9407, 0.1565], ["O", 0.7474, 0.318, 0.5589], ["Ga", 0.0404, 0.5798, 0.167], ["Si", 0.2297, 0.6151, 0.9907], ["O", 0.1162, 0.2039, 0.8083], ["Ga", 0.4163, 0.0226, 0.7442], ["O", 0.1344, 0.7122, 0.9601], ["O", 0.9523, 0.838, 0.3849], ["O", 0.3437, 0.713, 0.4919], ["O", 0.875, 0.301, 0.7916], ["O", 0.6201, 0.8946, 0.4758], ["O", 0.9838, 0.0076, 0.1682], ["O", 0.9681, 0.3262, 0.5543], ["O", 0.3086, 0.7096, 0.2589], ["O", 0.7204, 0.3126, 0.9642], ["Si", 0.381, 0.7469, 0.1458], ["Ga", 0.7872, 0.6479, 0.6369], ["O", 0.2089, 0.0172, 0.2527], ["O", 0.6147, 0.9386, 0.2598], ["O", 0.7963, 0.9943, 0.3773], ["O", 0.0815, 0.8432, 0.6522], ["O", 0.4582, 0.3161, 0.3958], ["Si", 0.9992, 0.7359, 0.9476], ["O", 0.3589, 0.0838, 0.0273], ["Ga", 0.0322, 0.9857, 0.9197], ["Ga", 0.0385, 0.7013, 0.6891], ["O", 0.5577, 0.4169, 0.5703], ["Ga", 0.5202, 0.1994, 0.3264], ["O", 0.8596, 0.4649, 0.4133], ["Ga", 0.9876, 0.5498, 0.4558], ["O", 0.7433, 0.7249, 0.973], ["O", 0.088, 0.7987, 0.1966], ["O", 0.7958, 0.1194, 0.1286], ["O", 0.9569, 0.6957, 0.8255], ["Si", 0.748, 0.2736, 0.8362], ["O", 0.4448, 0.5344, 0.4377], ["O", 0.6352, 0.4399, 0.3507], ["Si", 0.9331, 0.3519, 0.1266], ["O", 0.2978, 0.0765, 0.441], ["O", 0.9853, 0.2233, 0.1729], ["O", 0.3595, 0.9281, 0.8722], ["O", 0.5503, 0.7494, 0.8715], ["Si", 0.6573, 0.9843, 0.3839], ["O", 0.9774, 0.3536, 0.9986], ["O", 0.7433, 0.7742, 0.1861], ["Ga", 0.9887, 0.256, 0.8795], ["O", 0.0126, 0.0509, 0.3901], ["O", 0.9882, 0.0066, 0.7782], ["Si", 0.3005, 0.7741, 0.3802], ["O", 0.7434, 0.1378, 0.8318], ["O", 0.6102, 0.1078, 0.4042], ["O", 0.562, 0.23, 0.173], ["Si", 0.9266, 0.1104, 0.1069], ["O", 0.9179, 0.9677, 0.5676], ["O", 0.7672, 0.5661, 0.1574], ["Si", 0.1806, 0.1703, 0.6935], ["O", 0.3448, 0.873, 0.0988]]}, "run_times": ["r²SCAN and HSE06 on the channel's crystal in our DFT code (8 atoms): 8 s on 16 vCPUs (Intel Xeon).", "melt, quench and vibrations of the glass with PET-MAD, 6 runs (112 atoms): 2,393 to 4,398 s each on 4 vCPUs (AMD EPYC).", "r²SCAN relaxation of the glass in our DFT code, 6 runs (112 atoms): 117 to 2,294 s each on 16 vCPUs (AMD EPYC, Intel Xeon).", "levels of the glass in our DFT code, once with HSE06 and twice with dielectric-dependent PBE0, 6 runs (112 atoms): 257 to 358 s each on 16 vCPUs (AMD EPYC).", "melt and quench of the insulator on the channel with PET-MAD, 10 runs (292 atoms): 528 to 5,545 s each on 16 vCPUs (AMD EPYC, Intel Xeon).", "r²SCAN relaxation of the stack in our DFT code, 10 runs (388 atoms): 215 to 471 s each on 16 vCPUs (Intel Xeon)."]}